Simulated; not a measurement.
{"formula": "LaPd4Si12", "space_group": "Im-3", "property": "relaxed structure and formation energy", "method": {"name": "r²SCAN", "program": "dft", "known_error": "On alloys and other crystals with few anions or none in our tests, it missed measured formation enthalpies by 0.05 eV per atom and volumes by 1.5% on average. Its competing phases and elements may have used any of our builds. Put on one zero, their energies agreed within 0.13 meV per atom in nine of ten, but about one magnetic run in fifty ended in another state."}, "notes": ["A learned potential took the relaxation's first steps, and DFT finished it. No distortion of lower symmetry was looked for, except any that an order of spins or orbitals brings, so the crystal may be unstable against one.", "The hull is built from a list of measured and predicted phases of these elements, in the same method. Most of those were relaxed by a learned potential and then loosely by DFT, which in a few left the potential's cell as it was.", "In our tests the cohesive energies of 22 transition metals missed by 0.4 eV per atom on average, and a compound carries its elements' errors in proportion.", "The states at the Fermi level are averaged over about 0.1 eV.", "The formation energy is relative to double hcp La, fcc Pd (ferromagnetic in r²SCAN, unlike the real metal; the moments lower that metal by about 10 meV per Pd atom) and diamond Si.", "Our list of phases has no other structure of this formula, so none was compared."], "structure": {"cell": {"a": 8.375}, "sites": [["La", "2a", 0, 0, 0], ["Pd", "8c", 0.25, 0.25, 0.25], ["Si", "24g", 0, 0.1493, 0.3595]], "relaxed_in": "r²SCAN", "before_relaxation": {"source": "a guess, made by putting other elements into a known structure and scaling its cell", "space_group": "Im-3", "cell": {"a": 8.39}, "sites": [["La", "2a", 0, 0, 0], ["Pd", "8c", 0.25, 0.25, 0.25], ["Si", "24g", 0, 0.1597, 0.3442]]}}, "values": {"formation_energy_eV_per_atom": -0.243, "energy_above_hull_meV_per_atom": 166, "cohesive_energy_eV_per_atom": 4.73, "band_gap_eV": 0.0, "states_at_fermi_level_per_eV_per_atom": 0.51, "unenhanced_sommerfeld_coefficient_mJ_per_K2_per_mol_of_atoms": 1.2, "density_g_per_cm3": 5.1, "volume_Å3_per_atom": 17.27, "magnetic_order": "none", "dimensions_of_bonding": 3, "is_polar": false, "nearest_neighbours_Å": {"Si–Si": 2.35, "Pd–Si": 2.44, "La–Si": 3.26}, "neighbours": {"La": "12 Si at 3.26 Å", "Pd": "6 Si at 2.44 Å [octahedron, angles 81 to 99°]", "Si": "2 Si at 2.35 and 2.50 Å, 2 Pd at 2.44 Å and 1 La at 3.26 Å [4 more Si at 3.16 Å]"}, "shortest_distances_of_other_pairs_Å": {"La–Pd": 3.63}, "lowest_mixture_of_other_formulas": [{"formula": "Si", "share_of_atoms": 0.444}, {"formula": "LaPd6Si6", "space_group": "Ibam", "share_of_atoms": 0.425, "formation_energy_eV_per_atom": -0.693, "structure_is_by_analogy": true}, {"formula": "La2Pd3Si5", "space_group": "Ibam", "share_of_atoms": 0.131, "formation_energy_eV_per_atom": -0.872, "structure_is_by_analogy": true}], "energy_above_that_mixture_meV_per_atom": 166}, "notes_on_the_results": {"notes": ["No moments survive from a start with parallel spins."]}, "run_times": {"relaxation_and_ground_state": ["The learned potential PET-MAD, first guess at the structure, which DFT may not use (17 atoms): 9 s on 4 vCPUs (AMD EPYC).", "r²SCAN single point, 4 runs (17 atoms): from 8 s (5×5×5 k-mesh, light settings) to 14 s (7×7×7 k-mesh) on 4 vCPUs (AMD EPYC), summing to 46 s.", "r²SCAN relaxation (17 atoms, 5×5×5 k-mesh, 5 steps): 9 s on 16 vCPUs (AMD EPYC).", "r²SCAN single point with band energies (17 atoms, 6×6×6 k-mesh, bands at 59 k-points): 8 s on 16 vCPUs (AMD EPYC).", "Together these used 8.2 vCPU-minutes."]}}